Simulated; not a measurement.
{"formula": "V12CrAl3", "space_group": "Pmmm", "property": "Bader charges", "method": {"name": "r²SCAN, with Bader's analysis of the density", "program": "our DFT code", "known_error": "In our tests on over 100 crystals, our DFT code's and VASP's mean charges of an element differed by 0.01 e in the median, and by about 0.3 e at most, in perchlorates, where our DFT code's match a calculation with all the electrons."}, "notes": ["Sites are numbered by element in the order of the structure's list, and are given only where an element's atoms differ by 0.05 e or more.", "A Bader charge is not an oxidation state: in a salt it's usually smaller, and in an alloy it also counts how the atoms share the space.", "Our own script averages the atoms' charges, and gives any maximum of the density on a bond between two like atoms of a non-metal or metalloid to those atoms.", "Electrons between the atoms, as in an electride, count as an atom's unless the density has a maximum there.", "The remaining notes are on the crystal's structure and ground state.", "r²SCAN puts the magnetic metals Cr, Fe and Co too low in energy beside many of their compounds, so one that has been made can seem unstable, most of all where that element is among its competing phases.", "r²SCAN can give a metal moments that are too large, or that the real one lacks, and can choose the wrong order."], "structure": {"cell": {"a": 4.774, "b": 4.784, "c": 9.491}, "sites": [["V", "2i", 0.2567, 0, 0], ["V", "2j", 0.2545, 0, 0.5], ["V", "2r", 0, 0.5, 0.1218], ["V", "2r", 0, 0.5, 0.3767], ["V", "4v", 0.5, 0.2555, 0.2448], ["Cr", "1f", 0.5, 0.5, 0], ["Al", "1h", 0.5, 0.5, 0.5], ["Al", "2q", 0, 0, 0.25]], "relaxed_in": "r²SCAN", "starting_structure": "a calculated one from the Alexandria database"}, "values": {"mean_charges_e": {"V": 0.18, "Cr": -0.8, "Al": -0.44}, "charges_of_unlike_sites_e": {"V1": 0.22, "V2": 0.14, "V3": 0.23, "V4": 0.1, "V5": 0.18, "Al1": -0.36, "Al2": -0.48}, "mean_basin_volumes_Å3": {"V": 13.1, "Cr": 15.5, "Al": 14.8}}, "ground_state": {"method": "r²SCAN", "program": "our DFT code", "energy_above_hull_meV_per_atom": 78, "magnetic_order": "ferrimagnetic"}, "run_times": {"this_property": ["Our DFT code, r²SCAN single point with Bader charges (16 atoms, 432 k-points, spin-polarised): 1.8 min on 16 vCPUs (AMD EPYC)."]}}